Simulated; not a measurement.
{"formula": "Zr5Ru", "space_group": "C2/m", "property": "plasma frequency and Fermi velocity", "method": {"name": "r²SCAN", "program": "The DFT code and BoltzTraP2 26.3.1", "known_error": "In our tests on 28 metals, its plasma frequencies missed the measured ones by 13% in the median and were mostly too high, most of all in the magnets Fe and FeSn, at 1.7 and 2.6 times the measured."}, "notes": ["BoltzTraP2 interpolated the bands from 3245 irreducible k-points. The sums over the Fermi surface are at 300 K, without spin–orbit coupling. The plasma frequency is Drude's, unscreened. All electrons are taken to have one mean free path λ, which isn't calculated. Correlations that make electrons heavier are left out."], "structure": {"cell": {"a": 11.007, "b": 3.319, "c": 7.403, "beta": 109.71}, "sites": [["Zr", "2a", 0, 0, 0], ["Zr", "4i", 0.3304, 0, 0.1873], ["Zr", "4i", 0.3567, 0, 0.6416], ["Ru", "2c", 0, 0, 0.5]], "relaxed_in": "r²SCAN", "starting_structure": "a calculated one from the Alexandria database"}, "values": {"plasma_frequency_eV": 3.93, "rms_fermi_velocity_1e5_m_per_s": 3.26, "resistivity_times_mean_free_path_1e-16_ohm_m2": 11.2, "lowest_plasma_frequency_eV": 3.22, "highest_plasma_frequency_eV": 4.85, "resistivity_times_mean_free_path_along_best_axis_1e-16_ohm_m2": 7.54, "resistivity_times_mean_free_path_along_worst_axis_1e-16_ohm_m2": 16.3}, "ground_state": {"method": "r²SCAN", "program": "dft", "energy_above_hull_meV_per_atom": 46, "magnetic_order": "none"}, "notes_on_the_results": {"notes": ["The plasma frequency is 4.85 eV along b, 3.51 normal to the bc plane and 3.22 along c, with a root mean square of 3.93. On their own k-mesh, these sums have 1.18 states per eV and atom at the Fermi level.", "The resistivity times λ is 7.54 × 10⁻¹⁶ Ω m² along b, 13.6 at 3° from [101] and 16.3 at 20° from [10−1], with a harmonic mean of 11.2."]}, "run_times": {"this_property": ["r²SCAN single point with band energies, 8 runs (6 atoms, 392 k-points): from 9 s (bands at 168 k-points) to 19 s (bands at 1,623 k-points) on 16 vCPUs (AMD EPYC), summing to 1.8 min.", "BoltzTraP2, band interpolation and Boltzmann transport, 3 runs (6 atoms, 6 bands): from 4 s (168 irreducible k-points) to 8 s (1,171 irreducible k-points) on 4 vCPUs (AMD EPYC), summing to 16 s.", "BoltzTraP2, band interpolation and Boltzmann transport (6 atoms, 6 bands, 3,245 irreducible k-points): 47 s on 32 vCPUs (AMD EPYC).", "Together these used 55 vCPU-minutes."]}}